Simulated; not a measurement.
{"formula": "BaRuO3", "space_group": "Pm-3m", "property": "relaxed structure and formation energy", "method": {"name": "r²SCAN", "program": "dft", "known_error": "On oxides and halides in our tests, it missed measured formation enthalpies by 0.07 eV per atom and volumes by 1% on average. Its competing phases and elements may have used any of our builds. Put on one zero, their energies agreed within 0.13 meV per atom in nine of ten, but about one magnetic run in fifty ended in another state."}, "notes": ["A learned potential took the relaxation's first steps, and DFT finished it. No distortion of lower symmetry was looked for, except any that an order of spins or orbitals brings, so the crystal may be unstable against one.", "The hull is built from a list of measured and predicted phases of these elements, in the same method. Most of those were relaxed by a learned potential and then loosely by DFT, which in a few left the potential's cell as it was.", "In our tests the cohesive energies of 22 transition metals missed by 0.4 eV per atom on average, and a compound carries its elements' errors in proportion.", "The states at the Fermi level are averaged over about 0.1 eV.", "The formation energy is relative to bcc Ba, hcp Ru and O₂ molecules.", "Without a U, r²SCAN can turn an insulating oxide or halide with moments into a metal.", "The calculation leaves out spin–orbit coupling, which is strong on Ru, and can change or remove the moments, and with them the order and any gap.", "r²SCAN can give a metal moments that are too large, or that the real one lacks, and can choose the wrong order."], "values": {"formation_energy_eV_per_atom": -2.016, "energy_above_hull_meV_per_atom": 31, "cohesive_energy_eV_per_atom": 5.39, "band_gap_eV": 0.0, "states_at_fermi_level_per_eV_per_atom": 0.25, "unenhanced_sommerfeld_coefficient_mJ_per_K2_per_mol_of_atoms": 0.58, "density_g_per_cm3": 7.35, "volume_Å3_per_atom": 12.94, "magnetic_order": "ferromagnetic", "kind_of_order_is_decided_in_this_method": true, "net_moment_μB_per_formula_unit": 2.19, "dimensions_of_bonding": 3, "is_polar": false, "nearest_neighbours_Å": {"Ru–O": 2.01, "Ba–O": 2.84}, "neighbours": {"Ba": "12 O at 2.84 Å [BaO₁₂ cuboctahedron]", "Ru": "6 O at 2.01 Å [RuO₆ octahedron]", "O": "2 Ru at 2.01 Å (180° apart) and 4 Ba at 2.84 Å"}, "shortest_distances_of_other_pairs_Å": {"Ba–Ru": 3.48}, "lowest_mixture_of_other_formulas": [{"formula": "Ba4Ru3O10", "space_group": "Cmce", "share_of_atoms": 0.85, "formation_energy_eV_per_atom": -2.164, "structure_is_from": "the Materials Project"}, {"formula": "RuO2", "space_group": "P4_2/mnm", "share_of_atoms": 0.15, "formation_energy_eV_per_atom": -1.193, "structure_is_from": "the Materials Project"}], "energy_above_that_mixture_meV_per_atom": 2}, "measured": ["Measured: saturation moment per atom 0.16 μB (3C cubic perovskite).", "Measured on BaRuO3 (R-3m): volume 13.78 Å³/atom (diffraction)."], "structure": {"cell": {"a": 4.014}, "sites": [["Ba", "1a", 0, 0, 0], ["Ru", "1b", 0.5, 0.5, 0.5], ["O", "3c", 0, 0.5, 0.5]], "relaxed_in": "r²SCAN", "before_relaxation": {"source": "a calculated one from the Materials Project", "space_group": "Pm-3m", "cell": {"a": 4.064}, "sites": [["Ba", "1a", 0, 0, 0], ["Ru", "1b", 0.5, 0.5, 0.5], ["O", "3c", 0, 0.5, 0.5]]}}, "notes_on_the_results": {"notes": ["Through its 12 O, Ba shares faces with 6 Ba and 8 Ru, and corners with 12 Ba. Through its 6 O, Ru shares faces with 8 Ba, and corners with 6 Ru (Ru–O–Ru 180°).", "The crystal lies 31 meV per atom above another structure of this formula, one from the Materials Project in space group P6_3/mmc. That structure has a formation energy of −2.047 eV per atom and 13.7 Å³ per atom, and is listed with 20 atoms in its primitive cell. On its own mesh of k-points, that structure's gap is zero in r²SCAN (a full calculation may find another magnetic order, and a gap that differs by about 1 eV)."]}, "run_times": {"relaxation_and_ground_state": ["The learned potential PET-MAD, first guess at the structure, which DFT may not use (5 atoms): 9 s on 4 vCPUs (AMD EPYC).", "r²SCAN single point, 12 runs: from 5 s (5 atoms, 128 k-points, spin-polarised) to 26 s (20 atoms, 128 k-points, spin-polarised, light settings) on 4 vCPUs (AMD EPYC), summing to 2.1 min.", "r²SCAN single point (20 atoms, 432 k-points, spin-polarised): 17 s on 16 vCPUs (AMD EPYC).", "r²SCAN relaxation (5 atoms, 686 k-points, spin-polarised, 5 steps): 13 s on 4 vCPUs (AMD EPYC).", "r²SCAN relaxation, 3 runs (spin-polarised): from 9 s (10 atoms, 294 k-points, 5 steps) to 24 s (20 atoms, 243 k-points, 5 steps) on 16 vCPUs (AMD EPYC), summing to 50 s.", "r²SCAN single point with band energies (5 atoms, 12×12×12 k-mesh, bands at 140 k-points, spin-polarised): 14 s on 4 vCPUs (AMD EPYC).", "Together these used 29 vCPU-minutes."]}}